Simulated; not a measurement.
{"formula": "Cr3Ni2Rh3", "space_group": "Immm", "property": "orbital make-up of the electronic states", "method": {"name": "r²SCAN, with Löwdin's projections of the states", "program": "our DFT code", "known_error": "In our tests on 61 crystals, our DFT code and VASP agreed within 0.05 eV on a centre and 1 point on a share nine times in ten, but another choice of orbitals often changes a share by 10 to 60% of itself, and typically moves a centre by 0.1 eV, or by 0.3 for an early metal's d and 0.7 for a metal's p."}, "notes": ["Our DFT code projects the states on free atoms' orbitals, made orthogonal by Löwdin's method, and our own script averages over energy, so counts and shares are approximate.", "A shell's centre is the mean energy of the middle 80% of its filled states, over all its element's atoms, and its marks are the means around their 10% and 90% points. Its count includes its share of the bonds, so a formally empty shell has one too.", "Energies are from the Fermi level, and states are counted down to −12 eV, or −17 for Cr 3d. A shell may have gaps between its marks, so its centre is a mean and needn't be a level. Weight in a distant band can pull a mark far out, and the centre too.", "Densities of states are of both spins, and are converged to about 5%, except beside narrow peaks and in dips. Those at the Fermi level are averaged over about 0.1 eV, so beside a steep edge they take in its tail.", "The rest of the states lies in shells that aren't named, such as most elements' outer s, or in no orbital, as between the atoms. Most metals' empty p shells aren't projected on, so their neighbours' counts and shares take in part of that weight.", "The remaining notes are on the crystal's structure and ground state.", "r²SCAN puts the magnetic metals Cr, Fe and Co too low in energy beside many of their compounds, so one that has been made can seem unstable, most of all where that element is among its competing phases.", "r²SCAN can give a metal moments that are too large, or that the real one lacks, and can choose the wrong order.", "r²SCAN's large moments on Cr made several metals' volumes over 5% too large in our tests."], "values": {"filled_shells": {"Cr 3d": {"electrons_per_atom": 4.9, "centre_eV": -2.05, "lower_mark_eV": -4.5, "upper_mark_eV": -0.4}, "Ni 3d": {"electrons_per_atom": 8.8, "centre_eV": -1.93, "lower_mark_eV": -3.8, "upper_mark_eV": -0.6}, "Rh 4d": {"electrons_per_atom": 8.3, "centre_eV": -3.0, "lower_mark_eV": -4.8, "upper_mark_eV": -0.8}}, "states_at_the_fermi_level_per_eV_per_atom": 0.92, "mean_states_per_eV_per_atom_in_ranges_from_the_fermi_level": {"−1.5 to 0 eV": 1.6, "−0.3 to 0 eV": 1.22, "0 to 0.3 eV": 0.92, "0 to 1.5 eV": 0.69}, "shares_at_the_fermi_level_percent": {"Cr 3d": 39, "Rh 4d": 28, "Ni 3d": 22, "the rest": 11}, "states_at_the_fermi_level_per_eV_per_atom_of_its_element": {"Cr 3d": 0.95, "Ni 3d": 0.83, "Rh 4d": 0.68}}, "structure": {"cell": {"a": 3.638, "b": 3.739, "c": 14.981}, "sites": [["Cr", "2a", 0, 0, 0], ["Cr", "4j", 0.5, 0, 0.3705], ["Ni", "4i", 0, 0, 0.2514], ["Rh", "2c", 0.5, 0.5, 0], ["Rh", "4j", 0.5, 0, 0.1295]], "relaxed_in": "r²SCAN", "starting_structure": "a calculated one from the Alexandria database"}, "ground_state": {"method": "r²SCAN", "program": "our DFT code", "energy_above_hull_meV_per_atom": 44, "magnetic_order": "antiferromagnetic"}, "notes_on_the_results": {"notes": ["Within 1.5 eV of the Fermi level the density of states, per eV and atom and averaged over about 0.1 eV, is highest (1.88) at −0.95 eV. Within 1.5 eV of the Fermi level it is lowest (0.37) at the upper end of that range."]}, "run_times": {"this_property": ["Our DFT code, r²SCAN single point with density of states (16 atoms, 300 k-points, 1,620-point k-mesh for the density of states, spin-polarised): 1.9 min on 16 vCPUs (AMD EPYC)."]}}